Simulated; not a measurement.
{"formula": "Mn2GeO4", "space_group": "Pbam", "property": "orbital make-up of the electronic states", "method": {"name": "r²SCAN+U (U = 1.7 eV on Mn), with Löwdin's projections of the states", "program": "our DFT code", "known_error": "In our tests on eleven compounds of Cr to Ni, VASP's U, which acts on other orbitals than our DFT code's, gave the d states 1 to 9 points more of the valence edge, in one made the lowest empty state another band's, and moved the d states' centre up by up to 0.4 eV and the anion's p down by up to 0.6 in the five where those were compared, while another choice of orbitals often changes a share by 10 to 60% of itself."}, "notes": ["Our DFT code projects the states on free atoms' orbitals, made orthogonal by Löwdin's method, and our own script averages over energy, so counts and shares are approximate.", "A shell's centre is the mean energy of the middle 80% of its filled states, over all its element's atoms, and its marks are the means around their 10% and 90% points. Its count includes its share of the bonds, so a formally empty shell has one too.", "What a shell has below the lowest energy that is counted, as in the 2s bands of N, O and F, is left out, so its count can be short.", "Energies are from the valence-band top, and states are counted down to −12 eV, or −17 for Ge 4s. A shell may have gaps between its marks, so its centre is a mean and needn't be a level. Weight in a distant band can pull a mark far out, and the centre too.", "The U lowers the filled states of the shell that it acts on and raises the empty ones, so these figures depend on its size.", "The shares of the highest filled and the lowest empty state are means over any states that are degenerate with them. Those within 0.3 eV can differ, since a flatter band nearby can outweigh that state.", "The remaining notes are on the crystal's structure and ground state.", "The measured crystal that matches it was made under high pressure, and may be only metastable at normal pressure.", "A real form can lie above another if it is made at high pressure or temperature. DFT can also misrank two forms, as r²SCAN puts rutile above anatase, and hcp Co above bcc.", "In our tests on oxides of divalent Mn or Ni, the gap in r²SCAN with a U was mostly too narrow, by up to 1.8 eV.", "r²SCAN+U can choose the wrong magnetic order, or give one to a crystal that really has none."], "caution": "Some of these results are doubtful; see the notes after them.", "values": {"filled_shells": {"Mn 3d": {"electrons_per_atom": 5.2, "centre_eV": -3.06, "lower_mark_eV": -5.5, "upper_mark_eV": -1.1}, "Ge 4s": {"electrons_per_atom": 0.6, "centre_eV": -9.05, "lower_mark_eV": -9.7, "upper_mark_eV": -6.9}, "Ge 4p": {"electrons_per_atom": 0.9, "centre_eV": -6.19, "lower_mark_eV": -7.3, "upper_mark_eV": -3.7}, "O 2p": {"electrons_per_atom": 5.1, "centre_eV": -4.41, "lower_mark_eV": -7.3, "upper_mark_eV": -1.7}}, "shares_within_0.3_eV_of_the_valence_band_top_percent": {"O 2p": 53, "Mn 3d": 45, "the rest": 2}, "shares_within_0.3_eV_of_the_conduction_band_bottom_percent": {"Ge 4s": 18, "O 2p": 9, "Mn 3d": 6, "Ge 4p": 1, "the rest": 66}, "shares_of_the_highest_filled_state_percent": {"O 2p": 54, "Mn 3d": 44, "the rest": 1}, "shares_of_the_lowest_empty_state_percent": {"Ge 4s": 18, "Mn 3d": 6, "O 2p": 5, "the rest": 70}}, "structure": {"cell": {"a": 5.251, "b": 9.352, "c": 2.943}, "sites": [["Mn", "4g", 0.0609, 0.3235, 0], ["Ge", "2b", 0, 0, 0.5], ["O", "4g", 0.2302, 0.0431, 0], ["O", "4h", 0.1303, 0.8139, 0.5]], "relaxed_in": "r²SCAN+U (U = 1.7 eV on Mn)", "starting_structure": "a measured one from the Crystallography Open Database"}, "ground_state": {"method": "r²SCAN+U", "program": "our DFT code", "energy_above_hull_meV_per_atom": 17, "magnetic_order": "antiferromagnetic"}, "notes_on_the_results": {"notes": ["The rest of the states lies in shells that aren't named, such as most elements' outer s, or in no orbital, as between the atoms. At the conduction-band bottom it is so large that the named shells are a poor description. Most metals' empty p shells aren't projected on, so their neighbours' counts and shares take in part of that weight.", "The remaining notes are on the crystal's structure and ground state.", "The crystal lies 17 meV per atom above another structure of this formula, a measured one (COD 9000261) in space group Imma.", "In rougher runs, whose k-points may differ, another magnetic order has nearly the lowest one's energy, and a gap in r²SCAN+U that is about 0.7 eV wider."]}, "run_times": {"this_property": ["Our DFT code, r²SCAN+U single point with density of states (28 atoms, 75 k-points, 660-point k-mesh for the density of states, spin-polarised): 66 s on 16 vCPUs (AMD EPYC)."]}}